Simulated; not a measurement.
{"formula": "C2H3KN8O2", "space_group": "P-1", "property": "Seebeck coefficient against doping and temperature", "of": {"carriers": "holes"}, "method": {"name": "Boltzmann equation at a constant relaxation time, on r²SCAN's bands with spin–orbit coupling and without rVV10", "program": "The DFT code and BoltzTraP2 26.3.1", "known_error": "In our only tests with gaps over 1 eV in r²SCAN, on three oxides and TiCoSb, whose gaps reach 2.2 eV, it fell short of all 14 measured coefficients, typically by a third. Our checks add no k-points between the lines that a note describes, so a value can occasionally be off by several times what they show, above all where many bands cross near an edge, as in a supercell."}, "notes": ["Each mass is that of one parabolic band with as many holes and the same conductivity or Seebeck coefficient.", "The values without an axis are for grains of all orientations side by side. In so low a symmetry the axes are the conductivity's principal ones, which are found anew at each doping and temperature.", "While one sign of carrier conducts, the coefficient depends on how the relaxation time changes with energy, and not on its length. The second set of values has scattering in proportion to the density of states, which in doped crystals missed measurements by more, nearly always falling short, and sometimes had the wrong sign.", "The highest power factor is sought among the dopings of 10¹⁷ to 10²¹ per cm³ that give the coefficient the carriers' own sign, and leave the Fermi level within 0.5 eV of the gap.", "Doping only moves the Fermi level in the static crystal's bands, which is crude at 10²¹ per cm³. Phonon drag and polarons are left out, and whether the crystal can be so doped or so heated isn't calculated.", "The remaining notes are on the crystal's structure and ground state.", "The gap in r²SCAN+rVV10 is typically 20 to 30% too narrow, by our tests."], "caution": "Some of these results are doubtful; see the notes after them.", "structure": {"cell": {"a": 4.584, "b": 6.789, "c": 11.375, "alpha": 83.32, "beta": 86.68, "gamma": 74.77}, "sites": [["K", "2i", 0.0827, 0.2133, 0.1132], ["C", "2i", 0.411, 0.7886, 0.5309], ["C", "2i", 0.4933, 0.2531, 0.6771], ["O", "2i", 0.2426, 0.3794, 0.8863], ["O", "2i", 0.3624, 0.8191, 0.0261], ["N", "2i", 0.2197, 0.3715, 0.6593], ["N", "2i", 0.2294, 0.8797, 0.616], ["N", "2i", 0.3312, 0.3339, 0.4262], ["N", "2i", 0.3304, 0.8239, 0.4141], ["N", "2i", 0.3581, 0.3183, 0.3092], ["N", "2i", 0.364, 0.8109, 0.2178], ["N", "2i", 0.3823, 0.808, 0.7156], ["N", "2i", 0.4981, 0.2544, 0.8805], ["H", "2i", 0.0889, 0.4284, 0.7281], ["H", "2i", 0.1218, 0.9282, 0.3951], ["H", "2i", 0.1439, 0.4061, 0.5751]], "relaxed_in": "r²SCAN+rVV10", "starting_structure": "a measured one from the Crystallography Open Database"}, "values": {"net_doping_per_cm3": [1e+18, 1e+19, 1e+20, 1e+21], "seebeck_coefficient_microvolt_per_K": {"300 K": [696, 498, 300, 101], "600 K": [744, 545, 346, 145], "900 K": [766, 568, 369, 166]}, "seebeck_coefficient_with_scattering_by_density_of_states_microvolt_per_K": {"300 K": [676, 478, 282, 97], "600 K": [731, 533, 334, 132], "900 K": [756, 557, 358, 154]}, "seebeck_coefficient_by_axis_microvolt_per_K": {"best conducting": {"300 K": [715, 516, 317, 112], "600 K": [750, 551, 352, 147], "900 K": [768, 569, 370, 166]}, "second": {"300 K": [653, 454, 255, 50], "600 K": [713, 515, 316, 119], "900 K": [749, 551, 352, 153]}, "third": {"300 K": [707, 509, 313, 134], "600 K": [776, 578, 380, 183], "900 K": [797, 598, 400, 198]}}, "conductivity_over_relaxation_time_1e18_per_ohm_m_s": {"300 K": [0.0032, 0.032, 0.31, 2.4], "600 K": [0.0018, 0.018, 0.18, 1.5], "900 K": [0.0012, 0.012, 0.12, 0.99]}, "conductivity_over_relaxation_time_by_axis_1e18_per_ohm_m_s": {"best conducting": {"300 K": [0.0063, 0.063, 0.62, 5.4], "600 K": [0.0039, 0.039, 0.39, 3.3], "900 K": [0.0026, 0.026, 0.26, 2.2]}, "second": {"300 K": [0.0027, 0.027, 0.26, 1.4], "600 K": [0.0011, 0.011, 0.11, 0.8], "900 K": [0.00067, 0.0066, 0.065, 0.52]}, "third": {"300 K": [0.00049, 0.0049, 0.048, 0.39], "600 K": [0.00034, 0.0034, 0.034, 0.31], "900 K": [0.00026, 0.0026, 0.026, 0.24]}}, "fermi_level_below_the_valence_band_top_eV": {"300 K": [-0.16, -0.1, -0.04, 0.04], "600 K": [-0.37, -0.25, -0.13, 0.0], "900 K": [-0.6, -0.42, -0.24, -0.05]}, "conductivity_mass_in_electron_masses": {"300 K": [8.9, 8.9, 9.2, 12], "600 K": [16, 16, 16, 19], "900 K": [24, 24, 24, 28]}, "seebeck_mass_in_electron_masses": {"300 K": [4.8, 4.8, 4.7, 3.6], "600 K": [3.5, 3.5, 3.4, 2.9], "900 K": [2.8, 2.8, 2.7, 2.4]}, "highest_power_factor_over_relaxation_time_1e10_W_per_m_K2_s": {"300 K": 3.7, "600 K": 3.5, "900 K": 2.9}, "doping_at_that_power_factor_per_cm3": {"300 K": 4e+20, "600 K": 5e+20, "900 K": 7e+20}, "seebeck_coefficient_at_that_power_factor_microvolt_per_K": {"300 K": 191, "600 K": 199, "900 K": 204}, "gap_of_these_bands_eV": 2.83}, "ground_state": {"method": "r²SCAN+rVV10", "program": "dft", "energy_above_hull_meV_per_atom": 365, "magnetic_order": "none"}, "notes_on_the_results": {"notes": ["The holes are so heavy that they may hop rather than move in bands, which the calculation assumes.", "The bands have a gap of 2.83 eV, against a gap of 2.83 eV without spin–orbit coupling.", "Within 0.3 eV of their top, the valence bands have maxima at the zone-boundary point k = (0.5, 0, 0.5) (one valley) and at the zone-boundary point k = (0.5, 0, 0.5) (one valley, 0.14 eV lower). Here k is in the reciprocal axes of the conventional cell. Valleys with a barrier of under 15 meV between them count as one. Where two bands cross, the interpolation can make the crossing look like a valley.", "The sums count the calculated bands' states within 1.2 eV of the band edges, with BoltzTraP2's limit on the Fermi function's argument (fd._FD_XMAX) set to 60. For the second set, our script finds the mean squared velocity at each energy in bins of 0.005 meV, on up to eight randomly shifted k-meshes.", "BoltzTraP2 interpolated the bands from 1,108 k-points that symmetry leaves distinct, and misses further points near the edges by about 1 meV. The crystal's lattice planes lie up to 11.3 Å apart, so each k-point near a band edge was put on a line of 16 across the zone, at right angles to those planes. As a check, the sums were repeated with lines of half as many, and with a Fourier series that is smoother from one line to the next, each time with other random shifts. That changes the given tables of Seebeck coefficients and conductivities by 1% or less, with a coefficient's size taken as at least 86 μV/K and at most 500.", "The remaining notes are on the crystal's structure and ground state.", "Its volume ends 5% smaller than in the measured structure from which it began."]}, "run_times": {"this_property": ["r²SCAN single point, 2 runs (32 atoms): 8 s (30 k-points) and 15 s (128 k-points) on 16 vCPUs (AMD EPYC).", "r²SCAN single point with band energies, 3 runs (32 atoms, 30 k-points): from 6 s (bands at 15 k-points) to 14 s (bands at 130 k-points) on 16 vCPUs (AMD EPYC), summing to 28 s.", "r²SCAN+SOC single point with band energies, 2 runs (32 atoms, 30 k-points): 24 s (bands at 68 k-points) and 51 s (bands at 106 k-points) on 16 vCPUs (AMD EPYC).", "r²SCAN+SOC single point with band energies, 4 runs (32 atoms, 30 k-points, bands at 243 k-points): 77 s to 4.8 min each on 16 vCPUs (Intel Xeon), summing to 9.0 min.", "BoltzTraP2, band interpolation and Boltzmann transport, 3 runs (32 atoms, 8 bands): from 13 s (556 irreducible k-points) to 28 s (1,108 irreducible k-points) on 4 vCPUs (AMD EPYC), summing to 68 s.", "BoltzTraP2, band interpolation and search for valleys (32 atoms, 8 bands, 142 irreducible k-points): 2 s on 4 vCPUs (Intel Xeon).", "Together these used 3.0 vCPU-hours."]}}